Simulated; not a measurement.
{"material": "amorphous Sn₆₉In₁₉Ga₁₂ oxide", "nominal_atomic_percent": {"Ga": 4.22, "In": 6.68, "O": 64.85, "Sn": 24.25}, "how_its_cells_were_made": "The learned potential PET-MAD-S 1.6 cooled 6 melts of about 100 atoms (starting temperature 3300 to 3800 K) at 73 to 240 K/ps, with its pressure corrected to DFT's, to 45% of their starting temperature, and then to 300 K in a few ps. VASP, in r²SCAN+rVV10 without spin, then relaxed each glass's atoms and volume at 0 K. Springs kept the hot anions from pairing. So fast a quench leaves more disorder than a real glass has, and the composition may really crystallise or unmix.", "cell": "Number 6 of 6. One cell's values scatter about the glass's.", "atoms_in_the_cell": {"Ga": 5, "In": 7, "O": 66, "Sn": 24}, "structure": {"method": "A learned potential's quench, last relaxed in r²SCAN+rVV10 by our DFT code.", "cubic_cell_side_angstrom": 10.843, "positions_angstrom": {"Ga": [[10.21, 8.98, 2.6], [3.72, 8.84, 9.68], [8.8, 3.31, 4.03], [9.65, 10.65, 4.93], [7.08, 9.59, 4.09]], "In": [[1.5, 8.02, 4.84], [5.45, 7.3, 2.46], [3.6, 2.81, 6.18], [2.09, 2.31, 9.13], [7.56, 4.12, 1.45], [5.99, 10.55, 1.02], [8.74, 6.93, 0.18]], "O": [[9.54, 7.33, 2.1], [7.93, 10.34, 5.6], [1.19, 0.35, 9.11], [9.13, 10.24, 9.27], [5.04, 5.73, 6.75], [5.45, 6.6, 4.39], [3.22, 1.48, 4.3], [0.01, 0.25, 6.29], [10.36, 7.81, 10.08], [1.17, 6.16, 3.97], [3.77, 3.77, 8.26], [4.2, 4.95, 10.71], [1.49, 3.7, 10.63], [9.03, 1.81, 5.06], [10.29, 8.8, 4.75], [9.51, 4.97, 0.83], [10.8, 6.64, 6.25], [7.77, 0.67, 0.58], [3.29, 3.01, 2.16], [5.32, 9.52, 5.01], [2.18, 8.98, 10.73], [4.69, 3.67, 4.6], [0.99, 4.02, 2.37], [9.54, 5.55, 8.96], [6.36, 1.26, 4.19], [9.19, 8.08, 7.51], [4.53, 7.84, 0.49], [1.16, 8.62, 2.77], [7.8, 5.8, 6.27], [4.23, 7.21, 8.81], [8.9, 2.69, 2.3], [6.35, 1.95, 9.3], [3.56, 6.15, 2.25], [4.58, 0.52, 2.31], [6.56, 8.11, 7.07], [6.84, 10.78, 7.99], [10.07, 1.81, 10.69], [10.32, 9.97, 0.95], [3.01, 7.41, 6.27], [5.07, 1.35, 6.73], [0.72, 2.88, 4.97], [1.28, 6.29, 0.98], [3.6, 9.94, 8.08], [2.2, 1.59, 7.09], [6.79, 6.1, 1.05], [0.26, 2.99, 8.41], [2.3, 4.58, 6.21], [3.72, 8.68, 2.98], [5.21, 10.0, 10.06], [6.41, 4.92, 9.2], [5.86, 3.0, 1.18], [8.44, 3.39, 9.6], [9.76, 4.05, 6.5], [3.9, 1.7, 9.91], [1.57, 5.92, 8.7], [6.54, 9.13, 2.36], [0.95, 8.83, 8.09], [7.21, 7.8, 9.89], [7.74, 7.86, 4.23], [7.15, 4.13, 3.62], [9.03, 10.42, 3.14], [0.48, 0.94, 2.71], [9.73, 4.94, 4.01], [2.36, 9.88, 5.32], [8.66, 1.69, 7.56], [6.92, 3.41, 6.51]], "Sn": [[0.25, 9.69, 9.97], [7.09, 1.33, 6.15], [8.91, 7.41, 5.67], [0.01, 7.02, 8.29], [5.08, 2.4, 3.04], [8.11, 4.47, 7.84], [6.17, 4.91, 5.25], [5.11, 3.38, 9.88], [1.8, 10.46, 7.22], [4.98, 7.72, 6.02], [7.69, 9.05, 8.37], [2.55, 7.83, 1.54], [3.21, 5.73, 7.63], [10.75, 5.73, 2.41], [8.32, 1.29, 9.52], [2.63, 4.69, 1.19], [5.58, 6.51, 10.17], [1.67, 2.35, 3.25], [10.37, 3.83, 10.11], [3.83, 10.4, 3.99], [0.49, 4.87, 5.4], [9.59, 0.93, 1.62], [4.99, 0.53, 8.58], [10.46, 2.17, 6.69]]}}, "density": {"method": "The volume that VASP's r²SCAN+rVV10 gave after the learned potential's quench.", "known_error": "It was 4% from the measured density (root mean square) in 45 oxide glasses and dense films.", "g_per_cm3": 6.59}, "thermal_conductivity": {"method": "Calculated by the harmonic theory of Allen and Feldman, in r²SCAN+rVV10 without spin, by our plane-wave PAW DFT code. That relaxed the cell's atoms again at its volume, to 0.003 eV/Å, and found its force constants by perturbation theory, at 500 eV and Γ. They were interpolated to 4×4×4 wavevectors, with the long-ranged forces of the Born charges. A mode's diffusivity sums its couplings to the others by the heat flux, and we gave that sum's delta function a Gaussian's standard deviation of 1.1 meV, which is four spacings of the lower half of the modes. The modes have Bose–Einstein statistics, and the structure is frozen at every temperature. Anharmonicity, the long free paths of sound waves, any electrons' heat and a film's interfaces are left out.", "known_error": "It usually reads low, and it failed its check on films. For about 55 bulk oxide glasses at room temperature, it gave a median 0.8 of the measured value, and 0.65 to 1.1 for eight in ten. About a quarter of those were measured as diffusivities, which we multiplied by our own heat capacities. For 19 oxide and nitride films the median was 0.8 too, but that range was 0.5 to 1.6, and it predicted the changes between one laboratory's films no better than assuming none. In–Zn and In–Ga–Zn oxides read 0.45 to 0.75, and no oxide of Hf or Zr could be checked. Other temperatures are nearly unchecked, and the cold values can be much lower still, as Si₃N₄'s was at 100 K.", "at_300_k_w_per_m_k": 0.823, "along_x_y_and_z_at_300_k_w_per_m_k": [0.818, 0.869, 0.782], "by_temperature_w_per_m_k": {"100 K": 0.44, "150 K": 0.59, "200 K": 0.695, "250 K": 0.77, "300 K": 0.823, "400 K": 0.889, "500 K": 0.925, "600 K": 0.946}}, "dielectric_response": {"method": "Perturbation theory in r²SCAN+rVV10 by our DFT code, on a shifted 2×2×2 mesh, with the ions' part from the harmonic modes at Γ. One soft mode can dominate that part in a cell.", "known_error": "These weren't themselves checked against measurements. In 356 oxide cells both constants were a median 2% above those of a method in VASP, whose static constant erred by about 25% against measured oxides. That one was 1.6 to 1.8 times too high for five of nine films with much La or Zr, and only 0.4 to 0.6 of the four highest measured constants, those of Nb₂O₅, SrTa₂O₆, LaLuO₃ and a bismuth borate.", "electronic_dielectric_constant": 4.27, "static_dielectric_constant": 18.0, "mean_born_charges_e": {"Ga": 3.11, "In": 3.37, "O": -2.1, "Sn": 4.14}}, "notes_on_the_results": {"remarks": ["1 of the 6 melts showed Bragg peaks at first, and ended amorphous only when cooled again, faster."]}, "run_times": ["r²SCAN+rVV10 relaxation, perturbation theory with a field and Allen–Feldman sums in our DFT code (102 atoms): 684 s on 16 vCPUs (AMD EPYC)."]}